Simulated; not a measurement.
{"material": "amorphous Hf₇₄Ti₁₂Ta₈Mg₆ oxide", "family": "amorphous high-κ oxides", "design": {"base": "Hf", "second": "Mg", "second_percent": 6, "third": "Ta", "third_percent": 8, "fourth": "Ti", "fourth_percent": 12, "nitrogen": 0}, "nominal_atomic_percent": {"Hf": 24.83, "Mg": 2.01, "O": 66.44, "Ta": 2.68, "Ti": 4.03}, "method": "One cell of this glass, which learned potentials quenched from the melt and DFT then relaxed. One cell's values scatter about the glass's. Springs kept the hot anions from pairing. So fast a quench leaves more disorder than a real glass has, and the composition may really crystallise or unmix. VASP then calculated the cells in r²SCAN+rVV10 at one k-point, without spin. A cell counts as relaxed if no force is over 0.15 eV/Å. A learned potential proposes how the ions follow a strain or a field, and directions in which it slides are pinned. That can leave one cell's modulus a fifth too high. The moduli are Voigt's averages, an upper bound. Neighbours are counted within 1.32 times the cation's usual distance to its three nearest anions, and their means are over the cations. The mean bond length averages each kind of bond's median. The formation energy is from the elements' crystals and molecules, whose runs had their own cutoff and k-meshes, with no correction. The electrons' responses are plain r²SCAN's. The spectrum is of independent electrons on a finer mesh, with the empty bands raised by HSE06's shift. Tauc's line is fitted where α is 30,000 to 200,000 per cm, and no gap is given where it ends well below the cells' lowest transitions. The index is at 633 nm, from ε∞ in a finite field, with that spectrum's dispersion.", "check_against_measurements": {"summary": "Against measurements on dense films and bulk glasses of oxides and oxynitrides, this method's mean error, and its root-mean-square error in a change, were: density 1% low and 5% (45 cases); Young's modulus 18% low and 21% (29 cases); index 1% high and 3% (34 cases); dielectric constant κ 3% low and 37% (76 cases); Tauc gap 13% low and 23% (31 cases, and 1 with no value). Over amorphous materials of all sorts, they were 1% high and 2% for 50 bond lengths, and 1% high and 13% for 53 coordination numbers. No formation energy or thermal conductivity was compared.", "properties": {"density": {"bar": "met", "least_change_taken_as_resolved": "12%"}, "Young's modulus": {"bar": "missed, with an error in a change of 21% (23% among films), against a bar of 11% and 64% for predicting no change", "least_change_taken_as_resolved": "26%"}, "refractive index": {"bar": "missed, with an error in a change of 4.1% among films, against a bar of 3.5% and 19% for predicting no change", "least_change_taken_as_resolved": "7%"}, "dielectric constant κ": {"bar": "missed, with an error in a change of 37% (45% among films), against a bar of 15% and 90% for predicting no change", "least_change_taken_as_resolved": "57%"}, "Tauc gap": {"bar": "missed, with an error in a change of 23%, against a bar of 9% and 39% for predicting no change", "least_change_taken_as_resolved": "26%"}, "mean bond length": {"bar": "missed, with an error in a change of 2.7% among films, against a bar of 2% and 22% for predicting no change", "least_change_taken_as_resolved": "4%"}, "mean coordination number": {"bar": "missed, with an error in a change of 13% (15% among films), against a bar of 10% and 69% for predicting no change", "least_change_taken_as_resolved": "17%"}}}, "atoms_in_the_cell": {"Hf": 24, "Mg": 2, "O": 68, "Ta": 4, "Ti": 4}, "density_g_per_cm3": 8.532, "youngs_modulus_gpa": 129.513, "mean_coordination": 6.294, "mean_bond_length_angstrom": 2.071, "formation_energy_ev_per_atom": -3.532, "bulk_modulus_gpa": 110.404, "shear_modulus_gpa": 49.641, "failures": [], "structure_from_the_learned_potential": {"cubic_cell_side_angstrom": 10.727, "positions_angstrom": {"Hf": [[4.266, 3.851, 4.761], [1.856, 4.121, 2.534], [10.634, 1.11, 0.932], [6.905, 6.476, 10.004], [1.603, 5.667, 8.867], [2.628, 9.995, 7.793], [0.299, 8.629, 9.655], [9.671, 2.96, 3.5], [10.32, 10.078, 6.119], [9.36, 6.921, 7.24], [7.352, 8.01, 4.89], [7.319, 4.555, 4.637], [9.317, 6.482, 1.741], [0.927, 3.341, 6.47], [3.076, 10.375, 1.648], [2.764, 2.549, 9.704], [5.333, 0.7, 10.36], [5.771, 9.536, 7.409], [3.91, 7.934, 9.798], [6.602, 8.772, 1.678], [1.797, 7.239, 1.569], [4.927, 3.901, 1.433], [1.428, 6.552, 5.501], [6.831, 0.879, 4.793]], "Mg": [[5.956, 2.931, 7.801], [0.306, 1.169, 8.52]], "O": [[3.419, 5.962, 2.191], [8.198, 7.71, 3.028], [8.532, 5.317, 0.303], [5.051, 10.078, 1.25], [6.797, 8.57, 8.988], [2.82, 2.658, 5.775], [4.279, 9.959, 9.291], [1.107, 10.594, 1.811], [9.253, 1.187, 2.434], [3.073, 7.886, 5.136], [2.106, 3.814, 8.181], [4.946, 1.735, 4.678], [2.995, 3.816, 0.635], [10.154, 3.066, 8.045], [4.782, 2.384, 9.255], [3.003, 0.075, 3.691], [2.351, 1.153, 8.264], [9.209, 8.55, 8.672], [6.603, 0.268, 8.741], [0.186, 4.575, 9.91], [9.878, 10.302, 10.42], [8.221, 5.782, 8.53], [5.728, 4.569, 3.279], [0.181, 5.322, 6.602], [0.436, 2.802, 2.06], [0.64, 3.564, 4.423], [7.351, 10.588, 0.425], [0.918, 1.884, 10.199], [4.849, 5.967, 5.196], [0.571, 10.019, 8.067], [8.838, 3.387, 5.483], [5.057, 6.317, 8.744], [5.924, 4.992, 0.199], [0.319, 7.991, 6.272], [8.781, 0.676, 5.379], [2.571, 6.399, 10.449], [3.433, 1.129, 0.362], [2.628, 5.193, 4.379], [6.371, 9.781, 5.44], [4.106, 8.376, 7.575], [0.57, 5.589, 1.954], [5.673, 7.864, 3.387], [1.072, 7.47, 3.628], [2.088, 8.226, 8.756], [5.402, 7.65, 0.432], [0.013, 6.818, 8.76], [8.845, 4.744, 3.084], [0.081, 1.492, 6.425], [0.107, 9.868, 4.224], [2.461, 8.867, 0.361], [6.869, 1.622, 6.656], [6.191, 7.617, 6.568], [3.585, 3.157, 2.994], [8.107, 6.185, 5.506], [8.981, 2.498, 0.106], [9.031, 0.452, 8.069], [5.995, 2.159, 1.119], [5.939, 3.925, 6.01], [1.95, 10.242, 5.865], [7.967, 7.777, 0.524], [4.294, 0.111, 6.701], [7.446, 2.448, 3.488], [7.804, 3.145, 8.392], [2.753, 6.1, 7.08], [10.685, 7.742, 0.788], [6.985, 10.569, 2.948], [8.719, 8.697, 6.155], [3.097, 8.487, 2.723]], "Ta": [[4.031, 6.954, 3.723], [8.733, 2.073, 6.97], [8.164, 9.993, 9.408], [9.166, 3.976, 9.698]], "Ti": [[1.777, 9.287, 4.17], [4.597, 6.694, 7.008], [3.418, 0.933, 5.314], [7.491, 1.256, 1.902]]}}, "structure_relaxed_by_dft": {"cubic_cell_side_angstrom": 10.723, "positions_angstrom": {"Hf": [[4.252, 3.864, 4.77], [1.822, 4.096, 2.561], [10.625, 1.099, 0.94], [6.908, 6.476, 10.026], [1.61, 5.674, 8.838], [2.63, 9.974, 7.761], [0.316, 8.623, 9.662], [9.645, 2.926, 3.511], [10.321, 10.08, 6.13], [9.359, 6.936, 7.243], [7.369, 8.025, 4.888], [7.327, 4.555, 4.647], [9.321, 6.474, 1.757], [0.937, 3.344, 6.467], [3.069, 10.363, 1.627], [2.766, 2.548, 9.692], [5.331, 0.7, 10.348], [5.773, 9.523, 7.416], [3.922, 7.925, 9.773], [6.601, 8.782, 1.68], [1.802, 7.212, 1.539], [4.895, 3.908, 1.455], [1.441, 6.569, 5.49], [6.816, 0.88, 4.8]], "Mg": [[5.965, 2.947, 7.798], [0.326, 1.171, 8.513]], "O": [[3.428, 5.937, 2.203], [8.204, 7.702, 3.033], [8.542, 5.317, 0.307], [5.041, 10.075, 1.245], [6.791, 8.554, 8.989], [2.811, 2.652, 5.763], [4.294, 9.945, 9.252], [1.101, 10.586, 1.859], [9.214, 1.181, 2.412], [3.043, 7.919, 5.109], [2.125, 3.813, 8.162], [4.945, 1.76, 4.685], [2.978, 3.791, 0.639], [10.165, 3.068, 8.036], [4.791, 2.387, 9.252], [3.023, 0.07, 3.682], [2.363, 1.136, 8.251], [9.209, 8.539, 8.681], [6.605, 0.258, 8.735], [0.207, 4.585, 9.892], [9.873, 10.285, 10.43], [8.233, 5.789, 8.54], [5.726, 4.529, 3.301], [0.216, 5.327, 6.612], [0.399, 2.789, 2.059], [0.636, 3.534, 4.414], [7.331, 10.582, 0.428], [0.927, 1.861, 10.202], [4.823, 5.988, 5.178], [0.573, 10.013, 8.079], [8.84, 3.4, 5.491], [5.076, 6.311, 8.766], [5.926, 5.014, 0.254], [0.314, 7.997, 6.277], [8.781, 0.696, 5.36], [2.578, 6.393, 10.437], [3.422, 1.097, 0.321], [2.597, 5.18, 4.396], [6.391, 9.779, 5.45], [4.121, 8.342, 7.562], [0.571, 5.584, 1.963], [5.675, 7.896, 3.394], [1.065, 7.466, 3.616], [2.1, 8.212, 8.736], [5.406, 7.671, 0.432], [0.024, 6.83, 8.75], [8.846, 4.736, 3.095], [0.08, 1.486, 6.431], [0.052, 9.855, 4.21], [2.433, 8.868, 0.334], [6.861, 1.634, 6.658], [6.206, 7.608, 6.572], [3.564, 3.156, 3.005], [8.113, 6.2, 5.506], [8.995, 2.496, 0.083], [9.036, 0.442, 8.067], [5.962, 2.159, 1.131], [5.917, 3.965, 6.035], [1.904, 10.24, 5.844], [7.971, 7.773, 0.539], [4.288, 0.071, 6.656], [7.443, 2.451, 3.506], [7.816, 3.154, 8.385], [2.78, 6.111, 7.071], [10.686, 7.721, 0.781], [6.96, 10.563, 2.955], [8.715, 8.715, 6.174], [3.08, 8.479, 2.689]], "Ta": [[4.027, 6.991, 3.707], [8.739, 2.069, 6.965], [8.167, 9.982, 9.41], [9.175, 3.987, 9.684]], "Ti": [[1.731, 9.311, 4.131], [4.641, 6.662, 7.013], [3.421, 0.933, 5.293], [7.453, 1.259, 1.909]]}}, "run_times": ["melt and quench on the learned potential PET-MAD-S 1.6 (with VASP's single points, to correct its pressure), 6 runs (98 to 102 atoms): 3,317 to 5,145 s each on 4 vCPUs (Intel Xeon).", "r²SCAN+rVV10 relaxation in VASP, 6 runs (98 to 102 atoms): 522 to 1,777 s each on 16 vCPUs (AMD EPYC, Intel Xeon).", "r²SCAN response to a field in VASP, 4 runs (98 to 102 atoms): 1,626 to 2,177 s each on 16 vCPUs (AMD EPYC).", "r²SCAN+rVV10 force constants in VASP, 4 runs (98 to 102 atoms): 853 to 1,367 s each on 16 vCPUs (AMD EPYC, Intel Xeon).", "r²SCAN+rVV10 elastic constants in VASP, 6 runs (98 to 102 atoms): 1,011 to 2,155 s each on 16 vCPUs (AMD EPYC, Intel Xeon).", "HSE06 levels in VASP, 4 runs (98 to 102 atoms): 178 to 497 s each on 16 vCPUs (AMD EPYC, Intel Xeon).", "r²SCAN optical spectrum in VASP, 4 runs (98 to 102 atoms): 886 to 1,095 s each on 16 vCPUs (AMD EPYC)."]}